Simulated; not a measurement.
{"formula": "TiO2", "space_group": "P3_121", "property": "relaxed structure and formation energy", "method": {"name": "r²SCAN", "program": "dft", "known_error": "On oxides and halides in our tests, it missed measured formation enthalpies by 0.07 eV per atom and volumes by 1% on average. Its competing phases and elements may have used any of our builds. Put on one zero, their energies agreed within 0.13 meV per atom in nine of ten, but about one magnetic run in fifty ended in another state."}, "notes": ["A learned potential took the relaxation's first steps, and DFT finished it. No distortion of lower symmetry was looked for, except any that an order of spins or orbitals brings, so the crystal may be unstable against one.", "The hull is built from a list of measured and predicted phases of these elements, in the same method. Most of those were relaxed by a learned potential and then loosely by DFT, which in a few left the potential's cell as it was.", "In our tests the cohesive energies of 22 transition metals missed by 0.4 eV per atom on average, and a compound carries its elements' errors in proportion.", "The formation energy is relative to ω-Ti (lower in r²SCAN than its usual form) and O₂ molecules.", "In a wide-gap oxide of Ti, V, Nb, Ta, Mo or W, the gap in r²SCAN is typically 0 to 15% below the measured edge of absorption, by our tests."], "caution": "Some of these results are doubtful; see the notes after them.", "structure": {"cell": {"a": 5.554, "c": 6.05}, "sites": [["Ti", "3a", 0.4653, 0, "1/3"], ["O", "6c", 0.1454, 0.7268, 0.4518]], "relaxed_in": "r²SCAN", "before_relaxation": {"source": "a calculated one from the Alexandria database", "space_group": "P3_121", "cell": {"a": 5.757, "c": 6.33}, "sites": [["Ti", "3a", 0.4965, 0, "1/3"], ["O", "6c", 0.206, 0.7807, 0.4949]]}}, "values": {"formation_energy_eV_per_atom": -3.191, "energy_above_hull_meV_per_atom": 135, "cohesive_energy_eV_per_atom": 6.65, "band_gap_eV": 4.06, "gap_is_direct": true, "least_direct_gap_eV": 4.06, "density_g_per_cm3": 2.46, "volume_Å3_per_atom": 17.96, "magnetic_order": "none", "dimensions_of_bonding": 3, "is_polar": false, "nearest_neighbours_Å": {"Ti–O": 1.81}, "neighbours": {"Ti": "4 O at 1.81 Å [TiO₄ tetrahedron]", "O": "2 Ti at 1.81 Å (144° apart)"}, "shortest_distances_of_other_pairs_Å": {"Ti–Ti": 3.45}, "lowest_mixture_of_other_formulas": [{"formula": "Ti9O17", "space_group": "P-1", "share_of_atoms": 0.963, "formation_energy_eV_per_atom": -3.296, "structure_is_from": "the Materials Project"}, {"formula": "O2", "space_group": "C2/m", "share_of_atoms": 0.037, "formation_energy_eV_per_atom": -0.028, "structure_is_from": "the Materials Project"}], "energy_above_that_mixture_meV_per_atom": -16}, "measured": ["Measured on TiO2 (anatase, I41/amd): band gap 3.2 eV (bulk).", "Measured on TiO2 (TiO2(B)): band gap 3.0 eV (n-type).", "Measured on TiO2 (phase not stated): band gap 3.0 eV (bulk).", "Measured on TiO2 (phase not stated): cohesive energy 1916 kJ/mol, or 6.6193 eV per atom (atomization enthalpy from thermochemical formation enthalpies).", "Measured on TiO2 (rutile, P42/mnm): cohesive energy 6.6 eV per atom.", "Measured on TiO2 (rutile, P42/mnm): cohesive energy 6.5805 eV per atom (0 K).", "Measured on TiO2 (phase not stated): density 4.26 g/cm³.", "Measured on TiO2 (rutile, P42/mnm): density 4.2 g/cm³.", "Measured on TiO2 (rutile, P42/mnm): density 4.3 g/cm³ (specific gravity).", "Measured on TiO2 (rutile, P42/mnm): formation enthalpy -218 kcal/mol (298 K).", "Measured on TiO2 (rutile, P42/mnm): formation enthalpy -944 kJ/mol (298 K).", "Measured on TiO2 (phase not stated): formation enthalpy -940 kJ/mol (298 K).", "Measured on TiO2 (anatase, I41/amd): smallest direct gap 3.98 eV (experiment quoted from earlier work).", "Measured on TiO2 (anatase, I41/amd): smallest direct gap 3.5 eV.", "Measured on TiO2 (P42/mnm): volume 10.40 Å³/atom (diffraction).", "Measured on TiO2 (P42/mnm): volume 10.41 Å³/atom (diffraction).", "Measured on TiO2 (P42/mnm): volume 10.38 Å³/atom (diffraction)."], "notes_on_the_results": {"notes": ["The crystal's relaxation moved far from the starting structure.", "Through its 4 O, Ti shares corners with 4 Ti (Ti–O–Ti 144°).", "The crystal lies 135 meV per atom above another structure of this formula, a measured one (COD 7206075) in space group I4_1/amd. That structure has a formation energy of −3.326 eV per atom and 11.4 Å³ per atom, and is listed with 6 atoms in its primitive cell. On its own mesh of k-points, that structure's gap is 2.5 eV in r²SCAN.", "Another structure of this formula, a measured one (COD 9001681) in space group P4_2/mnm, lies 121 meV per atom below the crystal.", "This formula's usual form at room temperature is the measured one in space group P4_2/mnm, though that isn't the lowest in this calculation.", "No moments survive from a start with parallel spins.", "The band gap is direct, at A."]}, "run_times": {"relaxation_and_ground_state": ["The learned potential PET-MAD, first guess at the structure, which DFT may not use (9 atoms): 9 s on 4 vCPUs (Intel Xeon).", "r²SCAN single point, 2 runs (9 atoms): 10 s (4×4×4 k-mesh, spin-polarised) and 11 s (288 k-points) on 4 vCPUs (Intel Xeon).", "r²SCAN relaxation (9 atoms, 4×4×4 k-mesh, 10 steps): 16 s on 4 vCPUs (AMD EPYC).", "r²SCAN single point with band energies, 3 runs (9 atoms, 4×4×4 k-mesh): from 5 s (bands at 15 k-points) to 11 s (bands at 78 k-points) on 4 vCPUs, summing to 24 s.", "Together these used 4.7 vCPU-minutes."]}}